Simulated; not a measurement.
{"formula": "Sc5ZrRu4", "space_group": "P4/mmm", "property": "optical response and colour of a metal", "method": {"name": "r²SCAN", "program": "dft", "known_error": "In our tests on 21 metals, its reflectance near 633 nm missed the measured one by 4 percentage points in the median, but by 19 to 28 in copper, TiN and AuAl₂, and in an earlier test by 38 in VN."}, "notes": ["The spectrum is that of independent particles, without local fields or spin–orbit coupling. The free electrons' damping isn't calculated, but taken as 0.1 eV. The transitions between bands are smeared by 0.1 eV, and their lifetimes, which would smooth peaks and dips, are left out.", "A reflectance is a flat surface's at normal incidence, and the colour is that of its mirror reflection in daylight. They and ε are means over polarisations. The film is free-standing and has that mean ε, and the sunlight is AM1.5G. The sphere is far smaller than the wavelength, and a value for a range is a mean over photon energy. The dip is the lowest clear local minimum from 390 to 750 nm, and its place is only rough.", "These are the figures of the magnetic order that is given, and can change much with that order. The plasma energy and colour can be far off if the moments are false.", "The lowest plasmon is taken as the first energy at which ε₁ rises through zero with an ε₂ under 2, or under 5 if that zero is sharp. The strongest peak of energy loss can lie far higher. Over 8 eV ε₁ often grazes zero, so the plasmon can be many eV wide, and another zero could have counted. Its energy hasn't been tested against measurement."], "caution": "The crystal's structure or ground state is in some doubt; see the notes after the results.", "values": {"unscreened_plasma_energy_of_free_electrons_eV": 4.94, "least_unscreened_plasma_energy_over_polarisations_eV": 3.49, "polarisation_of_plasmon_and_onset": "across c", "lowest_plasmon_eV": 11.91, "interband_onset_eV": null, "reflectance_percent": {"450 nm": 41, "550 nm": 45, "633 nm": 42, "650 nm": 42}, "permittivity_at_633_nm": {"ε1": 3.4, "ε2": 13}, "dip_in_reflectance": {"wavelength_nm": 450, "reflectance_percent": 41}, "interband_ε2": {"0.5 eV": 72, "0.75 eV": 46, "1 eV": 27, "1.25 eV": 14, "1.5 eV": 12, "2 eV": 13, "3 eV": 13, "5 eV": 11}, "colour_CIELAB": {"L*": 73, "a*": -5, "b*": 3, "C*": 5}, "sunlight_absorbed_by_an_opaque_piece_percent": 42, "daylight_through_a_10_nm_film_percent": 30, "width_of_hyperbolic_range_eV": 0.0, "absorption_of_a_small_sphere_in_water_um2_per_um3": {"400 to 700 nm": 15, "700 to 1350 nm": 8.2}, "mean_interband_ε2_from_800_to_2500_nm": 30}, "structure": {"cell": {"a": 3.205, "c": 17.447}, "sites": [["Sc", "1a", 0, 0, 0], ["Sc", "2g", 0, 0, 0.1815], ["Sc", "2g", 0, 0, 0.3605], ["Zr", "1d", 0.5, 0.5, 0.5], ["Ru", "2h", 0.5, 0.5, 0.092], ["Ru", "2h", 0.5, 0.5, 0.2774]], "relaxed_in": "r²SCAN", "starting_structure": "a calculated one from the Alexandria database"}, "ground_state": {"method": "r²SCAN", "program": "dft", "energy_above_hull_meV_per_atom": 117, "magnetic_order": "ferromagnetic", "kind_of_order_is_decided_in_this_method": false}, "notes_on_the_results": {"notes": ["The free electrons' plasma energy is 4.94 eV (5.5 across c and 3.5 along c). The plasmon is given for light polarised across c, where the crystal conducts best. That polarisation's ε₁ first rises through zero at 1.73 eV, but with an ε₂ of 10 that is too damped to count as a plasmon. The lowest zero that is sharp, or has little loss, is the plasmon at 11.91 eV.", "Up to 8 eV, the mean ε₂ of the transitions between bands has local peaks of 16 at 2.3 eV and 18 at 4.2 eV. For light polarised across c, the ε₂ of the transitions between bands is already over 1 at 0.3 eV, the lowest energy that is looked at, so no onset is given. A clear window, in which it stays under 1 just above the plasmon, is looked for only where the plasmon lies under 5 eV.", "At 633 nm, depending on the polarisation, it reflects 41% across c and 45% along c, a contrast of 4 points.", "Between 0.5 and 5 eV, a small sphere of it in water absorbs with its most prominent peak at 1.74 eV, where its cross-section for each volume is 16 μm² per μm³ and ε is −4.1 + 11i for the polarisation that absorbs most. By 5 eV that cross-section has risen further, to 47. The sphere's plasmon needs ε₁ near −3.5 and a small ε₂.", "From 2.45 eV to 2.66 eV, ε₁ is negative for one polarisation and positive for another, and that is the widest of several such stretches. But to count as hyperbolic it has to be larger in size than ε₂ in both, and no such range is 0.05 eV wide. Within that stretch it comes nearest at 2.56 eV, where ε is 3.3 + 13i across c and −1.4 + 13i along c.", "The remaining notes are on the crystal's structure and ground state.", "The magnetic order is undecided, since the lowest states are too close to rank with confidence. DFT often gives a metal weak moments that the real one lacks, so this one's may not be real."]}, "run_times": {"this_property": ["r²SCAN single point with independent-particle optics (10 atoms, 512 k-points, 128-point k-mesh for the optics, 171 bands, k·p interpolation between the k-points, spin-polarised): 53 s on 16 vCPUs (Intel Xeon)."]}}